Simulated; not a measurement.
{"formula": "Sr3Ga4O9", "space_group": "P-1", "property": "point defect", "of": {"defect": "O vacancy", "site": ["O", "2i", 0.3016, 0.6359, 0.9123]}, "method": {"name": "r²SCAN supercell at one k-point, searched from several starting structures in PBEsol, corrected for its size, and set against HSE06's band edges, with the energies of the states that are stable or nearly so from a larger supercell of 256 atoms", "program": "VASP 6.6.1, with our DFT code for the band edges and the permittivity, and pydefect 0.10.1 for the correction", "known_error": "Seven anion vacancies' levels were 0.6 eV from measured ones on average; formation energies were 0.5 eV off for Schottky and Frenkel pairs, nearly all in halides, and a like calculation of neutral oxygen vacancies was 0.8 eV off; those tests had no larger supercell."}, "notes": ["Only the nearest neighbours are listed, so longer bonds may be left out. An element's sites are numbered in the order in which the structure lists them. HSE06 often makes so wide a gap too narrow, by a few tenths of an eV or, in the widest, by over 2 eV, so levels may lie further from one edge or both than is given, and one just inside the true gap may be missed. The edges' error also passes into the formation energies of charged states, and of those with a shallow or localised carrier.", "The remaining notes are on the crystal's structure and ground state.", "The gap in r²SCAN is typically 20 to 30% too narrow, by our tests."], "caution": "Some of these results are doubtful; see the notes after them.", "values": {"host_band_gap_eV": 4.64, "stable_charges": [2, 0], "further_charges_may_be_stable": true, "transition_levels": [{"charges": "+2/0", "above_valence_band_eV": 2.47, "below_conduction_band_eV": 2.16}], "formation_energy_with_fermi_level_at_valence_band_top_eV": {"+2": -4.44, "+1": -1.41, "0": 0.51}, "formation_energy_with_fermi_level_in_mid_gap_eV": 0.2, "growth_for_these_energies": {"favours_the_defect": "most", "chemical_potentials_from_elements_at_0_K_eV": {"O": -3.77}, "in_equilibrium_with": ["solid SrGa₄ from the Materials Project", "solid Sr₂Ga₂O₅ from the Materials Project"]}, "opposite_growth": {"chemical_potentials_from_elements_at_0_K_eV": {"O": -1.1}, "in_equilibrium_with": ["O₂ gas at 1000 K and 1 bar"], "adds_to_formation_energy_eV": 2.68}}, "structure": {"cell": {"a": 6.752, "b": 8.037, "c": 9.721, "alpha": 85.1, "beta": 72.56, "gamma": 74.36}, "sites": [["Sr", "2i", 0.0587, 0.0521, 0.1889], ["Sr", "2i", 0.1855, 0.5684, 0.177], ["Sr", "2i", 0.3132, 0.2148, 0.4605], ["Ga", "2i", 0.2511, 0.7496, 0.4434], ["Ga", "2i", 0.3355, 0.5515, 0.7336], ["Ga", "2i", 0.3906, 0.1709, 0.8006], ["Ga", "2i", 0.4388, 0.8055, 0.919], ["O", "2i", 0.0195, 0.8168, 0.3761], ["O", "2i", 0.206, 0.3734, 0.7632], ["O", "2i", 0.2171, 0.7409, 0.6383], ["O", "2i", 0.2425, 0.0155, 0.8984], ["O", "2i", 0.292, 0.2423, 0.2027], ["O", "2i", 0.3016, 0.6359, 0.9123], ["O", "2i", 0.377, 0.5223, 0.371], ["O", "2i", 0.4104, 0.801, 0.1143], ["O", "2i", 0.4368, 0.8973, 0.3849]], "relaxed_in": "r²SCAN", "starting_structure": "a calculated one from the Materials Project"}, "ground_state": {"method": "r²SCAN", "program": "our DFT code", "energy_above_hull_meV_per_atom": 0, "magnetic_order": "none"}, "notes_on_the_results": {"notes": ["Charges from +2 to 0 were calculated, in a supercell of 96 atoms whose images lie 11.8 Å apart. There, at one mean-value k-point, away from Γ, VASP relaxed 20 defect structures with PBEsol, and then, with r²SCAN, the best at each charge that the defect held. A relaxation stops, often at its first step in the second functional, once it is predicted to gain under 4 meV more in the first or 8 meV in the second, and that gain is counted. One that runs out of steps may have up to 50 meV left. The size correction (after Kumagai and Oba) uses a static permittivity of 8.3 to 10.1 by axis. Each of three sites of O had its own search through the charges. The numbers here are for the site O6, on which the defect costs least in r²SCAN, to within 0.1 eV, in mid-gap. Of the nine sites that O has, only three were calculated.", "Aligned by the mean electrostatic potential, HSE06's valence-band top lies 0.77 eV below r²SCAN's, and its conduction-band bottom 0.33 eV above r²SCAN's, whose gap is 3.53 eV with the supercell's settings. Unless it is said below, a deep level stays put while those edges move, so its depth changes by that edge's shift.", "With r²SCAN, VASP also relaxed the states that are stable or nearly so in a larger supercell, of 256 atoms whose images lie 15.7 Å apart, and corrected them likewise. That changed their energies by +0.07 eV at +2, +0.03 eV at +1 and +0.02 eV at 0. The results include those changes, while the structures and any other state's energy are the first cell's. Counting from the valence-band top, the first cell alone gave (+2/0) at 2.50 eV.", "The level (+2/0) takes more than one electron at once (negative U), and there the charge +1 lies 0.55 eV higher.", "At a charge of +2, one Ga atom nearby moves 1.0 Å away from the site, and then has 4 O at 1.82 to 2.03 Å, while one other Ga atom moves 0.8 Å away from the site. At a charge of 0, its 2 nearest Ga (at first 1.85 Å away) move about 0.3 Å inwards.", "No run was made at a negative charge, since the search stops where PBEsol shows no level of the defect's own for more electrons, so such a state isn't ruled out.", "The levels on the other sites are only for information, and are from r²SCAN's energies in the first supercell, counted from HSE06's valence-band top. On O8 it costs 0.31 eV more in mid-gap, and has (+2/0) at 2.14 eV. On O5 it costs 0.33 eV more in mid-gap, and has (+2/+1) at 1.82 eV; (+1/0) at 2.58 eV. Another site is within 0.1 eV of the cheapest somewhere in the gap, and its donor level may differ from the reported site's by over 0.25 eV, so the real crystal may have both sites' levels.", "O₂ is taken as no richer than at 1000 K and 1 bar, and all else is at 0 K. With the Fermi level less than 2.22 eV above the valence-band top its energy is below zero, so it would form until it had pushed the Fermi level back."]}, "run_times": {"this_property": ["Our DFT code, r²SCAN single point (32 atoms, 24 k-points): 13 s on 4 vCPUs (Intel Xeon 6975P-C).", "Our DFT code, HSE06 single point with band energies (32 atoms, 12 k-points, bands at 7 k-points): 5.2 min on 16 vCPUs (AMD EPYC).", "Our DFT code, r²SCAN single point with band energies (32 atoms, 60 k-points, bands at 4 k-points): 36 s on 4 vCPUs (AMD EPYC 9R45).", "Our DFT code, r²SCAN DFPT Γ-point phonons, permittivity and Born charges with their ground state (32 atoms, 24 k-points, further k-points of its own for the field's response): 2.4 min on 16 vCPUs (AMD EPYC).", "pydefect, finite-size charge corrections, 20 runs: 2 to 4 s each on 4 vCPUs, summing to 51 s.", "Its runs, timed or not, include those on the perfect crystal, and any on an element, but not those behind its hull of competing phases."]}}